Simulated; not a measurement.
{"formula": "Li4MnV3(PO4)4", "space_group": "Pm", "property": "effective masses", "method": {"name": "r²SCAN+U without spin–orbit coupling or phonons, as the bare bands' conductivity masses, averaged over each edge's carriers at 300 K", "program": "The DFT code and BoltzTraP2 26.3.1"}, "notes": ["A carrier's mass is the harmonic mean over directions.", "The distance to the next band is the least at one k-point, among the states within 0.1 eV of the edge.", "A density-of-states mass is that of one band with both spins which would hold as many carriers.", "The moments are held in their order, which a real crystal may have lost at 300 K. Another order, even of nearly the same energy, can halve or double a heavy mass.", "Values are capped at 50 mₑ. A heavier mass is only rough, and the interpolation's noise can make it far too light.", "These masses can depend strongly on the U, and with the same U two codes differed by a quarter in one of our tests. Real carriers in such a crystal may hop as small polarons, which are left out.", "Coordinates of k are in the reciprocal axes of the conventional cell.", "The remaining notes are on the crystal's structure and ground state.", "In our tests on oxides, the gap in r²SCAN with a U missed measured ones by 0.5 eV on average, and was about as often too wide as too narrow.", "r²SCAN+U can choose the wrong magnetic order, or give one to a crystal that really has none."], "caution": "Some of these results are doubtful; see the notes after them.", "structure": {"cell": {"a": 4.706, "b": 6.037, "c": 10.368, "beta": 89.97}, "sites": [["Li", "2c", 0, 0.2487, 0], ["Li", "2c", 0.5006, 0.2518, 0.498], ["Mn", "1a", 0.9748, 0, 0.7221], ["V", "1a", 0.5232, 0, 0.2255], ["V", "1b", 0.0216, 0.5, 0.2733], ["V", "1b", 0.4799, 0.5, 0.7758], ["P", "1a", 0.0921, 0, 0.4079], ["P", "1a", 0.4116, 0, 0.9124], ["P", "1b", 0.5906, 0.5, 0.0907], ["P", "1b", 0.9117, 0.5, 0.5906], ["O", "1a", 0.2132, 0, 0.5458], ["O", "1a", 0.2892, 0, 0.0503], ["O", "1a", 0.7352, 0, 0.9074], ["O", "1a", 0.7684, 0, 0.4043], ["O", "1b", 0.2352, 0.5, 0.596], ["O", "1b", 0.2672, 0.5, 0.0958], ["O", "1b", 0.7111, 0.5, 0.9526], ["O", "1b", 0.7925, 0.5, 0.4524], ["O", "2c", 0.2285, 0.2035, 0.3386], ["O", "2c", 0.2772, 0.2033, 0.8427], ["O", "2c", 0.7281, 0.2971, 0.1606], ["O", "2c", 0.7741, 0.2978, 0.6607]], "relaxed_in": "r²SCAN+U (U = 1.7 eV on Mn and 1 eV on V)", "starting_structure": "a calculated one from the Materials Project"}, "values": {"electron_mass_mₑ": 0.62, "electron_masses_by_direction_mₑ": {"along b": 0.59, "at 11° from the normal to the ab plane": 0.61, "at 11° from a": 0.66}, "electron_density_of_states_mass_mₑ": 0.45, "effective_density_of_conduction_states_at_300_K_per_cm3": 7.7e+18, "conduction_bottom_at": "Γ", "distance_to_the_next_conduction_band_of_its_spin_eV": 0.37, "distance_to_the_conduction_bottom_of_the_other_spin_eV": 0.03, "hole_mass_mₑ": 14, "hole_masses_by_direction_mₑ": {"along b": 5.0, "along c": "over 50", "along a": "over 50"}, "hole_density_of_states_mass_mₑ": 13, "effective_density_of_valence_states_at_300_K_per_cm3": 1.2e+21, "valence_top_at": "zone-boundary point k = (0.5, 0.5, 0.5)", "distance_to_the_next_valence_band_of_its_spin_eV": 0.0, "distance_to_the_valence_top_of_the_other_spin_eV": 0.01}, "ground_state": {"method": "r²SCAN+U", "program": "dft", "energy_above_hull_meV_per_atom": 10, "magnetic_order": "ferrimagnetic", "kind_of_order_is_decided_in_this_method": false}, "notes_on_the_results": {"notes": ["Holes, whose edge lies at the zone-boundary point k = (0.5, 0.5, 0.5): 4.98 mₑ along b, over 130 along c and over 130 along a, with a harmonic mean of 13.9. Their density-of-states mass, that of one band with both spins which would hold as many carriers as all their valleys do, is 13.2 mₑ. At the edge's own wavevector, the next band of its spin lies 0.16 eV lower. Among the states within 0.1 eV of the edge, that vertical distance falls to zero. The other spin's edge lies about 0.01 eV lower.", "The remaining notes are on the crystal's structure and ground state.", "The magnetic order is undecided, since the lowest states are too close to rank with confidence."], "on_the_method": {"known_error": "We have no test on magnets or on bands as narrow as its holes', whose masses depend strongly on the functional and the U, and whose real carriers often hop as small polarons."}}, "run_times": {"this_property": ["r²SCAN+U single point with band energies, 5 runs (28 atoms, 120 k-points, spin-polarised): from 29 s (bands at 57 k-points) to 2.0 min (bands at 320 k-points) on 16 vCPUs, summing to 6.8 min.", "BoltzTraP2, band interpolation and Boltzmann transport (28 atoms, 12 bands, 466 irreducible k-points): 7 s on 4 vCPUs (AMD EPYC).", "Together these used 1.8 vCPU-hours."]}}